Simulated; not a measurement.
{"formula": "CaMnNiAs2", "space_group": "I-4m2", "property": "magnetic ordering temperature, exchange couplings and magnons", "method": {"name": "r²SCAN linear response, with a classical Monte Carlo", "program": "The DFT code and UppASD 6.0.2"}, "notes": ["These values belong to the calculated collinear order, which may well not be the real one, and another order would have others.", "The spins are turned slightly, with all the electrons free to relax, and the energy is mapped on E = −Σ J e·e over pairs of unit vectors, so a positive J favours parallel spins.", "The magnons are from linear spin-wave theory without anisotropy, and the long waves depend too much on distant couplings to be settled. The higher magnons would be broadened by the electrons' spin flips.", "The Curie–Weiss temperature is much rougher than an ordering temperature, and can have the wrong sign where couplings compete.", "A coupling's neighbours are the number of such pairs that an atom of its first site has, on average.", "The remaining notes are on the crystal's structure and ground state.", "r²SCAN can give a metal moments that are too large, or that the real one lacks, and can choose the wrong order."], "caution": "Some of these results are doubtful; see the notes after them.", "values": {"curie_temperature_K": null, "mean_field_temperature_K": 325, "curie_weiss_temperature_K": 325, "model_keeps_the_order": true, "magnon_bandwidth_meV": 89, "mean_spins_with_what_they_induce_μB": {"Mn": 3.51}, "chief_couplings": [{"pair": "Mn–Mn", "distance_Å": 3.98, "neighbours": 4, "J_meV": 19.7}, {"pair": "Mn–Mn", "distance_Å": 5.63, "neighbours": 4, "J_meV": 1.0}, {"pair": "Mn–Mn", "distance_Å": 6.36, "neighbours": 8, "J_meV": 2.7}, {"pair": "Mn–Mn", "distance_Å": 7.96, "neighbours": 4, "J_meV": 3.3}, {"pair": "Mn–Mn", "distance_Å": 8.49, "neighbours": 16, "J_meV": -0.7}, {"pair": "Mn–Mn", "distance_Å": 8.9, "neighbours": 8, "J_meV": -2.0}, {"pair": "Mn–Mn", "distance_Å": 11.41, "neighbours": 2, "J_meV": 2.4}]}, "structure": {"cell": {"a": 3.98, "c": 11.41}, "sites": [["Ca", "2a", 0, 0, 0], ["Mn", "2c", 0, 0.5, 0.25], ["Ni", "2d", 0, 0.5, 0.75], ["As", "4e", 0, 0, 0.3711]], "relaxed_in": "r²SCAN", "starting_structure": "a calculated one from the Alexandria database"}, "ground_state": {"method": "r²SCAN", "program": "dft", "energy_above_hull_meV_per_atom": 100, "magnetic_order": "ferromagnetic", "kind_of_order_is_decided_in_this_method": false}, "notes_on_the_results": {"notes": ["In this calculation it is a metal.", "All of one atom's couplings add up to: Mn +84.0 meV. The model fades them out between 12 and 24 Å, and each sum is of the faded ones, though the chief couplings are given whole.", "This order isn't quite stable in the model, but cooling it in UppASD finds nothing that is lower by a thousandth of its energy.", "In a classical Monte Carlo (UppASD) it orders at 163 K, against 325 K in mean field. In two directions or three the order has next to no stiffness against a slow twist, since its couplings are weak there, or cancel. The Monte Carlo's figure then rests on what little holds the order together, and on the shape of the sample that was simulated, so it isn't given as a value. Whether and where the real crystal orders would also depend on quantum fluctuations and on the anisotropy, which is left out.", "The response is on a k-mesh of 1,125 points, with a smearing of 0.1 eV.", "A metal's distant couplings converge slowly. In our test on 142 metals of up to 16 atoms, by the force theorem, a k-mesh 1.5 times as fine, with the couplings faded out by 36 Å, changed the mean-field temperature by a median 1%. It changed those stiffnesses and magnon speeds that we would give as values by a median 3%, and one in ten by over 14%, and it reversed the order's stability against small turns in 9 of the metals.", "The remaining notes are on the crystal's structure and ground state.", "The magnetic order is undecided, since the lowest states are too close to rank with confidence."]}, "run_times": {"this_property": ["r²SCAN single point (5 atoms, 147 k-points, spin-polarised, light settings): 10 s on 4 vCPUs (Intel Xeon).", "r²SCAN single point with exchange couplings (5 atoms, 1,125 k-points, spin-polarised): 4.9 min on 8 vCPUs (Intel Xeon).", "UppASD, classical Heisenberg Monte Carlo temperature scan with the model's ground state and spin waves (1 spin and 318 couplings per cell, supercells of some thousands of spins): 4.2 min on 2 vCPUs (Intel Xeon).", "Together these used 48 vCPU-minutes."]}}